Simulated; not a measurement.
{"formula": "LaRh", "space_group": "Pnma", "property": "relaxed structure and formation energy", "method": {"name": "r²SCAN", "program": "dft", "known_error": "On alloys and other crystals with few anions or none in our tests, it missed measured formation enthalpies by 0.05 eV per atom and volumes by 1.5% on average. Its competing phases and elements may have used any of our builds. Put on one zero, their energies agreed within 0.13 meV per atom in nine of ten, but about one magnetic run in fifty ended in another state."}, "notes": ["A learned potential took the relaxation's first steps, and DFT finished it. No distortion of lower symmetry was looked for, except any that an order of spins or orbitals brings, so the crystal may be unstable against one.", "The hull is built from a list of measured and predicted phases of these elements, in the same method. Most of those were relaxed by a learned potential and then loosely by DFT, which in a few left the potential's cell as it was.", "In our tests the cohesive energies of 22 transition metals missed by 0.4 eV per atom on average, and a compound carries its elements' errors in proportion.", "The states at the Fermi level are averaged over about 0.1 eV.", "The formation energy is relative to double hcp La and fcc Rh."], "values": {"formation_energy_eV_per_atom": -0.75, "energy_above_hull_meV_per_atom": 62, "cohesive_energy_eV_per_atom": 5.44, "band_gap_eV": 0.0, "states_at_fermi_level_per_eV_per_atom": 0.34, "unenhanced_sommerfeld_coefficient_mJ_per_K2_per_mol_of_atoms": 0.8, "density_g_per_cm3": 8.49, "volume_Å3_per_atom": 23.64, "magnetic_order": "none", "dimensions_of_bonding": 3, "is_polar": false, "nearest_neighbours_Å": {"La–Rh": 2.9}, "neighbours": {"La": "7 Rh at 2.90 to 3.42 Å and 6 La (4 at 3.79 and 2 at 3.87 Å)", "Rh": "7 La at 2.90 to 3.42 Å and 2 Rh at 2.92 Å"}, "lowest_mixture_of_other_formulas": [{"formula": "La4Rh3", "space_group": "I-43d", "share_of_atoms": 0.7, "formation_energy_eV_per_atom": -0.736, "structure_is_from": "the Materials Project"}, {"formula": "LaRh2", "space_group": "Fd-3m", "share_of_atoms": 0.3, "formation_energy_eV_per_atom": -0.731, "structure_is_from": "the Materials Project"}], "energy_above_that_mixture_meV_per_atom": -15}, "measured": ["Measured on LaRh (Cmcm): formation enthalpy -113 kJ/mol (298 K, high temperature calorimetry).", "Measured on LaRh (Cmcm): formation enthalpy -113 kJ/mol, or -0.584 eV/atom (298 K, high temperature calorimetry)."], "structure": {"cell": {"a": 7.645, "b": 4.151, "c": 5.959}, "sites": [["La", "4c", 0.1783, 0.25, 0.1506], ["Rh", "4c", 0.0561, 0.25, 0.6562]], "relaxed_in": "r²SCAN", "before_relaxation": {"source": "a calculated one from the Alexandria database", "space_group": "Pnma", "cell": {"a": 7.593, "b": 4.256, "c": 5.909}, "sites": [["La", "4c", 0.1798, 0.25, 0.1446], ["Rh", "4c", 0.0518, 0.25, 0.659]]}}, "notes_on_the_results": {"notes": ["The crystal lies 62 meV per atom above another structure of this formula, one from Alexandria in space group P6_3/mmc. That structure has a formation energy of −0.812 eV per atom and 24.8 Å³ per atom, and is listed with 4 atoms in its primitive cell. On its own mesh of k-points, that structure's gap is zero in r²SCAN.", "Another structure of this formula, one from the Materials Project in space group Cmcm, lies 19 meV per atom below the crystal.", "No lower state came from starting with parallel spins."]}, "run_times": {"relaxation_and_ground_state": ["The learned potential PET-MAD, first guess at the structure, which DFT may not use (8 atoms): 10 s on 4 vCPUs (AMD EPYC).", "r²SCAN single point, 5 runs (8 atoms): from 6 s (168 k-points, light settings) to 18 s (480 k-points) on 4 vCPUs, summing to 55 s.", "r²SCAN relaxation, 2 runs (8 atoms, 200 k-points): 9 s (2 steps) and 15 s (7 steps) on 16 vCPUs (Intel Xeon).", "r²SCAN single point with band energies (8 atoms, 240 k-points, bands at 212 k-points): 14 s on 16 vCPUs (AMD EPYC).", "Together these used 14 vCPU-minutes."]}}